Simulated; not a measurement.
{"formula": "La2NiMnO6", "space_group": "R-3", "property": "infrared spectrum", "method": {"name": "PBEsol+U (U = 3.9 eV on Mn and 6.2 eV on Ni), from the harmonic vibrations at Γ and the Born charges", "program": "dft", "known_error": "In our tests of r²SCAN on 200 measured infrared and Raman lines of 41 crystals, half of the frequencies were within 1.6% and nine in ten within 7%, soft ones worst, but no intensity was compared with a measurement; none of those tests was in PBEsol+U."}, "notes": ["By symmetry, the optical modes are 4Ag + 4Eg, seen in Raman spectra alone; and 5Au + 5Eu, seen in infrared spectra alone.", "The lines are at their harmonic, transverse frequencies. Stability away from Γ wasn't calculated. Only some are described one by one, mostly the strongest. Intensities are areas, averaged over directions and for a mole of the formula as it's written. A relative one has the largest as 100, and is null where symmetry forbids the line. Brackets give the direction of the field that is absorbed. Only the main shares of the kinetic energy are given. A line with no motion named may still stretch bonds.", "The remaining notes are on the crystal's structure and ground state.", "In our tests on oxides, the gap in r²SCAN with a U missed measured ones by 0.5 eV on average, and was about as often too wide as too narrow.", "r²SCAN+U can choose the wrong magnetic order, or give one to a crystal that really has none."], "caution": "Some of these results are doubtful; see the notes after them.", "values": {"infrared_active_lines": 10, "strongest_line_cm-1": 412, "its_intensity_km_per_mol": 2160, "total_intensity_km_per_mol": 9281, "highest_polar_longitudinal_frequency_cm-1": 672, "lines": [{"frequency_cm-1": 37, "symmetry": "Eg", "relative_intensity": null, "raman_active": true, "kinetic_energy": "O 81%, La 19%"}, {"frequency_cm-1": 124, "symmetry": "Au (∥ c)", "relative_intensity": 35, "raman_active": false, "kinetic_energy": "La 42%, O 38%"}, {"frequency_cm-1": 161, "symmetry": "Eu (⊥ c)", "relative_intensity": 47, "raman_active": false, "kinetic_energy": "La 38%, O 33%, Ni 17%"}, {"frequency_cm-1": 265, "symmetry": "Au (∥ c)", "relative_intensity": 21, "raman_active": false, "kinetic_energy": "Ni 69%, O 29%"}, {"frequency_cm-1": 306, "symmetry": "Eu (⊥ c)", "relative_intensity": 52, "raman_active": false, "kinetic_energy": "Ni 44%, O 37%, Mn 17%"}, {"frequency_cm-1": 377, "symmetry": "Au (∥ c)", "relative_intensity": 9, "raman_active": false, "kinetic_energy": "Mn 56%, O 36%"}, {"frequency_cm-1": 412, "symmetry": "Eu (⊥ c)", "relative_intensity": 100, "raman_active": false, "kinetic_energy": "O 50%, Mn 48%"}, {"frequency_cm-1": 560, "symmetry": "Au (∥ c)", "relative_intensity": 62, "raman_active": false, "kinetic_energy": "O 81%, Mn 17%", "motion": "stretches Mn–O and Ni–O"}, {"frequency_cm-1": 584, "symmetry": "Eu (⊥ c)", "relative_intensity": 94, "raman_active": false, "kinetic_energy": "O 88%", "motion": "stretches Mn–O and Ni–O"}, {"frequency_cm-1": 655, "symmetry": "Ag", "relative_intensity": null, "raman_active": true, "kinetic_energy": "O 100%", "motion": "stretches Mn–O and Ni–O"}], "all_absorbing_lines_cm-1": [124, 161, 248, 265, 306, 377, 402, 412, 560, 584], "their_relative_intensities": [35, 47, 8, 21, 52, 9, 0, 100, 62, 94]}, "structure": {"cell": {"a": 5.521, "c": 13.228}, "sites": [["La", "6c", 0, 0, 0.2501], ["Ni", "3a", 0, 0, 0], ["Mn", "3b", 0, 0, 0.5], ["O", "18f", 0.0127, 0.4462, 0.2483]], "relaxed_in": "r²SCAN+U (U = 2.4 eV on Ni and 1.7 eV on Mn)", "starting_structure": "a calculated one from the Open Quantum Materials Database"}, "ground_state": {"method": "r²SCAN+U", "program": "dft", "energy_above_hull_meV_per_atom": 0, "magnetic_order": "ferromagnetic"}, "notes_on_the_results": {"notes": ["Perturbation theory here doesn't take r²SCAN+U with spin, so the crystal was relaxed again in PBEsol+U, with a U of 3.9 eV on Mn and 6.2 eV on Ni. These results are for that crystal, and the structure that is given is the one from which it began. The new cell is 1.2% smaller, and its gap on the k-mesh is 1.66 eV.", "The second strongest line, at 584 cm⁻¹, is 94% as strong as the strongest, so a small error could make them change places.", "The Born charges, as means over directions and each element's atoms, are 4.36 for La, 2.48 for Ni, 3.84 for Mn and −2.51 for O."]}, "run_times": {"this_property": ["PBEsol+U single point, 2 runs (10 atoms, spin-polarised): 10 s (80 k-points) and 30 s (7×7×7 k-mesh) on 4 vCPUs (Intel Xeon).", "PBEsol+U relaxation (10 atoms, 80 k-points, spin-polarised, 6 steps): 93 s on 4 vCPUs (Intel Xeon).", "PBEsol+U single point with band energies (10 atoms, 7×7×7 k-mesh, bands at 92 k-points, spin-polarised): 11 s on 16 vCPUs (AMD EPYC).", "PBEsol+U single point with band energies (10 atoms, 7×7×7 k-mesh, bands at 14 k-points, spin-polarised): 35 s on 4 vCPUs (Intel Xeon).", "PBEsol+U DFPT Γ-point phonons, permittivity and Born charges with their ground state (10 atoms, 5×5×5 k-mesh, 6×6×6 k-mesh for the field's response in a reduced basis, spin-polarised): 3.1 min on 16 vCPUs (Intel Xeon).", "Together these used 63 vCPU-minutes."]}}